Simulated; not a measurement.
{"formula": "Sn2SeS", "space_group": "Pmn2_1", "property": "phonon spectrum", "method": {"name": "harmonic phonons by finite displacements in r²SCAN+rVV10", "program": "The DFT code for the forces and phonopy 4.13 for the interpolation, with our own scripts for the force constants and sums", "known_error": "In our tests of r²SCAN on insulators without moments, the highest optical frequency at Γ, without any longitudinal shift, was typically 1.3% from the measured one (91 crystals) and the entropy at 298 K 1.2% (62), with nine in ten within about 6 and 4%, but one soft polar mode was 30% too low."}, "notes": ["The force constants are from frozen waves at 8 distinct wavevectors, on a superlattice that is at least 8 Å across.", "The LO–TO splitting is from Born charges and ε∞ found by perturbation theory with r²SCAN.", "The optical frequencies at Γ are without the shift of the longitudinal modes.", "The sums over the modes are given whether or not the crystal survives to each temperature, and leave out anharmonicity and thermal expansion.", "An instability between the calculated wavevectors could be missed, as could a weak one to a uniform strain.", "The Debye temperature is that of a Debye spectrum with the same mean frequency, and can lie far from the usual one, which rests on the sound waves.", "The dispersion's lines are in the reciprocal axes of the conventional cell, and run from Γ up to the wave that doubles the primitive cell. A point with * is interpolated, which is least sure for the lowest branches, and can make a real mode imaginary. At ζ = 0 the longitudinal modes have their shift for that direction. On a superlattice under 10 Å across, a low mode with * can be off by half or more, as one was in our test of HfVGe. Here the interpolation may well make the lowest modes too soft.", "A negative frequency is an imaginary one.", "Wavevectors q are in the reciprocal axes of the conventional cell.", "The values leave out spin–orbit coupling."], "caution": "Some of these results are doubtful; see the notes after them.", "structure": {"cell": {"a": 4.038, "b": 11.342, "c": 4.524}, "sites": [["Sn", "2a", 0, 0.1278, 0], ["Sn", "2a", 0, 0.6364, 0.2549], ["Se", "2a", 0, 0.3952, 0.349], ["S", "2a", 0, 0.9019, 0.8756]], "relaxed_in": "r²SCAN+rVV10", "starting_structure": "a calculated one from the Open Quantum Materials Database"}, "values": {"has_imaginary_modes": false, "highest_frequency_cm-1": 295, "optical_frequencies_at_gamma_cm-1": [38, 42, 55, 57, 65, 66, 75, 88, 96, 125, 143, 146, 148, 150, 165, 171, 197, 203, 225, 234, 263], "highest_longitudinal_frequency_at_gamma_cm-1": 295, "frequencies_at_zone_boundary_cm-1": {"q = (0, 1/2, 0)": [25, 26, 29, 29, 38, 43, 58, 65, 69, 74, 86, 95, 126, 143, 149, 151, 160, 171, 189, 197, 203, 226, 236, 295], "q = (0, 0, 1/2)": [43, 43, 54, 54, 57, 57, 61, 61, 84, 84, 99, 99, 146, 146, 151, 151, 186, 186, 206, 206, 211, 211, 265, 265], "q = (0, 1/2, 1/2)": [46, 46, 51, 51, 54, 54, 61, 61, 88, 88, 98, 98, 149, 149, 151, 151, 185, 185, 206, 206, 211, 211, 266, 266], "q = (1/2, 0, 1/2)": [51, 51, 58, 58, 68, 68, 75, 75, 83, 83, 102, 102, 130, 130, 147, 147, 154, 154, 172, 172, 217, 217, 230, 230], "q = (1/2, 1/2, 1/2)": [52, 52, 61, 61, 63, 63, 75, 75, 85, 85, 101, 101, 132, 132, 151, 151, 154, 154, 173, 173, 217, 217, 234, 234], "q = (1/2, 0, 0)": [52, 52, 58, 58, 73, 73, 80, 80, 97, 97, 111, 111, 144, 144, 163, 163, 174, 174, 208, 208, 216, 216, 255, 255], "q = (1/2, 1/2, 0)": [52, 52, 58, 58, 74, 74, 78, 78, 99, 99, 111, 111, 145, 145, 164, 164, 173, 173, 208, 208, 216, 216, 255, 255]}, "dispersion_cm-1": {"(ζ, 0, 0)": {"ζ = 0": [0, 0, 0, 38, 42, 55, 57, 65, 66, 75, 87, 96, 143, 144, 146, 148, 150, 165, 197, 203, 225, 228, 234, 263], "ζ = 1/8*": [-11, 21, 36, 43, 50, 54, 65, 70, 71, 79, 86, 89, 141, 146, 150, 152, 159, 165, 197, 204, 222, 224, 241, 260], "ζ = 1/4*": [5, 40, 48, 55, 64, 67, 71, 78, 82, 86, 88, 101, 140, 146, 153, 160, 167, 173, 199, 207, 217, 221, 249, 256], "ζ = 3/8*": [36, 51, 55, 60, 70, 72, 79, 83, 89, 96, 100, 113, 142, 146, 158, 163, 171, 177, 203, 209, 216, 218, 254, 254], "ζ = 1/2": [52, 52, 58, 58, 73, 73, 80, 80, 97, 97, 111, 111, 144, 144, 163, 163, 174, 174, 208, 208, 216, 216, 255, 255]}, "(0, ζ, 0)": {"ζ = 0": [0, 0, 0, 38, 42, 55, 57, 66, 66, 75, 88, 96, 125, 143, 148, 150, 161, 171, 189, 197, 203, 226, 234, 295], "ζ = 1/8*": [7, 7, 11, 37, 41, 55, 56, 66, 66, 75, 87, 96, 125, 143, 148, 150, 160, 171, 189, 197, 203, 226, 234, 295], "ζ = 1/4*": [15, 15, 22, 35, 38, 53, 56, 65, 67, 75, 87, 95, 126, 143, 149, 150, 160, 171, 189, 197, 203, 226, 235, 295], "ζ = 3/8*": [21, 21, 31, 33, 33, 48, 57, 65, 69, 75, 87, 95, 126, 143, 149, 151, 160, 171, 189, 197, 203, 226, 235, 295], "ζ = 1/2": [25, 26, 29, 29, 38, 43, 58, 65, 69, 74, 86, 95, 126, 143, 149, 151, 160, 171, 189, 197, 203, 226, 236, 295]}, "(0, 0, ζ)": {"ζ = 0": [0, 0, 0, 38, 42, 55, 57, 65, 66, 77, 87, 99, 125, 143, 146, 148, 165, 170, 171, 203, 207, 225, 256, 263], "ζ = 1/8*": [20, 22, 22, 41, 44, 49, 56, 65, 74, 77, 89, 96, 129, 145, 145, 148, 168, 174, 175, 204, 207, 223, 258, 263], "ζ = 1/4*": [36, 37, 39, 44, 48, 49, 57, 63, 77, 83, 93, 94, 137, 145, 147, 149, 175, 181, 186, 207, 208, 218, 262, 263], "ζ = 3/8*": [41, 42, 49, 50, 55, 56, 57, 63, 81, 85, 95, 99, 145, 145, 147, 152, 182, 185, 197, 208, 209, 214, 264, 265], "ζ = 1/2": [43, 43, 54, 54, 57, 57, 61, 61, 84, 84, 99, 99, 146, 146, 151, 151, 186, 186, 206, 206, 211, 211, 265, 265]}}, "density_of_states": {"bin_width_cm-1": 20, "percent_of_modes": [1, 4, 14, 15, 13, 3, 2, 15, 8, 5, 10, 2, 5, 2, 0]}, "mean_frequency_cm-1": 128, "mean_frequency_by_element_cm-1": {"Sn": 92, "Se": 127, "S": 200}, "debye_temperature_of_the_mean_frequency_K": 245, "widest_gap_cm-1": 11, "branch_groups": [{"branches": 12, "range_cm-1": [0, 114], "kinetic_energy_percent": {"Sn": 77, "Se": 16}}, {"branches": 12, "range_cm-1": [125, 295], "kinetic_energy_percent": {"S": 43, "Se": 34, "Sn": 23}}], "zero_point_energy_meV_per_atom": 23.8, "vibrational_free_energy_meV_per_atom": {"50 K": 22, "100 K": 16, "200 K": -11, "298 K": -49, "600 K": -209, "1000 K": -481}, "vibrational_entropy_J_per_K_mol_atoms": {"50 K": 7.4, "100 K": 17.7, "200 K": 32.3, "298 K": 41.7, "600 K": 58.8, "1000 K": 71.4}, "isochoric_heat_capacity_J_per_K_mol_atoms": {"50 K": 11.1, "100 K": 18.5, "200 K": 22.9, "298 K": 24.0, "600 K": 24.7, "1000 K": 24.9}, "isochoric_specific_heat_at_298_K_J_per_g_K": 0.275, "mean_on_site_force_constant_N_per_m": {"Sn": 78, "Se": 85, "S": 82}, "rms_displacement_along_one_axis_at_298_K_Å": null, "rms_displacement_along_one_axis_at_0_K_Å": null, "rms_displacement_by_axis_at_298_K_Å": null}, "ground_state": {"method": "r²SCAN+rVV10", "program": "dft", "energy_above_hull_meV_per_atom": 5, "magnetic_order": "none"}, "notes_on_the_results": {"notes": ["No mode is imaginary at the wavevectors that were calculated. Between them the interpolation dips to 13i cm⁻¹ in a few modes, which is probably its own error. Calculated directly at q = (1/5, 0, 0), where it gave 12i, the lowest mode is 32 cm⁻¹.", "The zone's boundary is listed only where a wave doubles the cell. The softest mode there has 65% of its kinetic energy on Sn and 34% on Se, and moves the atoms mostly along c. Sn moves furthest.", "The displacements are unsettled and may be far off, and the sums at 50 to 200 K are less sure than the rest, since they rest on the longest waves, which the interpolation makes too soft.", "The remaining notes are on the crystal's structure and ground state.", "At its size, the gap in r²SCAN+rVV10 is typically 20 to 40% too narrow, by our tests, and can be under half the real one."]}, "run_times": {"this_property": ["r²SCAN+rVV10 single point, 2 runs (8 atoms): 17 s (128 k-points) and 18 s (100 k-points) on 4 vCPUs (AMD EPYC).", "r²SCAN+rVV10 single point, 71 runs: from 7 s (8 atoms, 128 k-points) to 41 s (40 atoms, 20 k-points) on 16 vCPUs (AMD EPYC), summing to 19 min.", "r²SCAN DFPT permittivity and Born charges with their ground state (8 atoms, 100 k-points, 440-point k-mesh for the density and further k-points of its own for the field's response): 2.0 min on 16 vCPUs (Intel Xeon).", "phonopy, phonon spectrum and thermal properties from given force constants (8 atoms): 2 s on 4 vCPUs (AMD EPYC).", "phonopy, phonon density of states from given force constants (8 atoms): 2 s on 4 vCPUs (AMD EPYC).", "phonopy, phonon dispersion from given force constants (8 atoms): 2 s on 4 vCPUs (AMD EPYC).", "Together these used 5.5 vCPU-hours."]}}